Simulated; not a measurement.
{"formula": "Zr2Zn16In", "space_group": "R3m", "property": "electric field gradients and quadrupole couplings", "method": {"name": "r²SCAN", "program": "dft", "known_error": "In our tests on 74 crystals, 83 quadrupole couplings of various elements lay typically 10% from the measured ones, and within 25% four times in five, though small ones can be far off."}, "notes": ["The gradients are for atoms at rest. Vzz is the tensor's principal value of largest size. A coupling is the size of eQVzz/h, for the isotope's tabulated quadrupole moment Q (Stone, IAEA, INDC(NDS)-0833, 2021). A site's number counts its element's sites in the structure's order.", "Spin–orbit coupling is left out, which can move the gradients at and beside In. In our tests it moved some heavy elements' by next to nothing, and Bi's in Bi₂Se₃ by over half."], "caution": "Some of these results are doubtful; see the notes after them.", "values": {"sites": {"Zr1": {"Vzz_1e21_V_per_m2": 2.66, "asymmetry": 0.0, "isotope": "91Zr", "quadrupole_coupling_size_MHz": 11.3, "highest_NQR_line_MHz": 3.4}, "Zr2": {"Vzz_1e21_V_per_m2": 1.66, "asymmetry": 0.0, "isotope": "91Zr", "quadrupole_coupling_size_MHz": 7.06, "highest_NQR_line_MHz": 2.12}, "Zn1": {"Vzz_1e21_V_per_m2": -2.66, "asymmetry": 0.0, "isotope": "67Zn", "quadrupole_coupling_size_MHz": 7.84, "highest_NQR_line_MHz": 2.35}, "Zn2": {"Vzz_1e21_V_per_m2": 1.55, "asymmetry": 0.18, "isotope": "67Zn", "quadrupole_coupling_size_MHz": 4.58, "highest_NQR_line_MHz": 1.37}, "Zn3": {"Vzz_1e21_V_per_m2": 1.52, "asymmetry": 0.41, "isotope": "67Zn", "quadrupole_coupling_size_MHz": 4.48, "highest_NQR_line_MHz": 1.3}, "Zn4": {"Vzz_1e21_V_per_m2": 0.88, "asymmetry": 0.94, "isotope": "67Zn", "quadrupole_coupling_size_MHz": 2.58, "highest_NQR_line_MHz": 0.691}, "Zn5": {"Vzz_1e21_V_per_m2": 3.69, "asymmetry": 0.51, "isotope": "67Zn", "quadrupole_coupling_size_MHz": 10.9, "highest_NQR_line_MHz": 3.12}, "In": {"Vzz_1e21_V_per_m2": -10.1, "asymmetry": 0.0, "Vzz_axis": "along c (towards a neighbouring Zn)", "isotope": "115In", "quadrupole_coupling_size_MHz": 189, "highest_NQR_line_MHz": 31.5}}}, "structure": {"cell": {"a": 8.83, "c": 12.809}, "sites": [["Zr", "3a", 0, 0, 0], ["Zr", "3a", 0, 0, 0.3217], ["Zn", "3a", 0, 0, 0.5499], ["Zn", "9b", 0.1615, 0.8385, 0.1455], ["Zn", "9b", 0.1612, 0.8388, 0.491], ["Zn", "9b", 0.1771, 0.8229, 0.837], ["Zn", "18c", 0.0007, 0.3127, 0.6575], ["In", "3a", 0, 0, 0.758]], "relaxed_in": "r²SCAN", "starting_structure": "a calculated one from the Alexandria database"}, "ground_state": {"method": "r²SCAN", "program": "dft", "energy_above_hull_meV_per_atom": 27, "magnetic_order": "none"}, "notes_on_the_results": {"notes": ["By Löwdin's projections, In's p orbital along the axis of Vzz holds 1.25 electrons, and the two across it 1.19 each on average. These counts move charge from anions to cations, so they compare only between sites with like neighbours, and to about 0.03 electron. In our tests an imbalance of under 0.2 electron followed the gradient poorly.", "At Zr1, Zr2, Zn1, Zn2, Zn3, Zn4 and Zn5, a coarser mesh of k-points may change the gradient by up to a quarter, or by 0.04 × 10²¹ V/m² where it is small.", "Where the asymmetry is near 1, Vzz's sign and axis say little."]}, "run_times": {"this_property": ["r²SCAN single point with electric field gradients, 2 runs (19 atoms): 36 s (400 k-points) and 63 s (704 k-points) on 16 vCPUs (Intel Xeon).", "r²SCAN single point (19 atoms, 400 k-points): 47 s on 16 vCPUs (Intel Xeon).", "Together these used 39 vCPU-minutes."]}}